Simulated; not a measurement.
{"formula": "Yb3Co", "space_group": "Pnma", "property": "orbital make-up of the electronic states", "method": {"name": "r²SCAN, with Löwdin's projections of the states", "program": "our DFT code", "known_error": "In our tests on 61 crystals, our DFT code and VASP agreed within 0.05 eV on a centre and 1 point on a share nine times in ten, but another choice of orbitals often changes a share by 10 to 60% of itself, and typically moves a centre by 0.1 eV, or by 0.3 for an early metal's d and 0.7 for a metal's p."}, "notes": ["Our DFT code projects the states on free atoms' orbitals, made orthogonal by Löwdin's method, and our own script averages over energy, so counts and shares are approximate.", "A shell's centre is the mean energy of the middle 80% of its filled states, over all its element's atoms, and its marks are the means around their 10% and 90% points. Its count includes its share of the bonds, so a formally empty shell has one too.", "Energies are from the Fermi level, and states are counted down to −12 eV, or −17 for Yb 5d. A shell may have gaps between its marks, so its centre is a mean and needn't be a level. Weight in a distant band can pull a mark far out, and the centre too.", "Densities of states are of both spins, and are converged to about 5%, except beside narrow peaks and in dips. Those at the Fermi level are averaged over about 0.1 eV, so beside a steep edge they take in its tail.", "The rest of the states lies in shells that aren't named, such as most elements' outer s, or in no orbital, as between the atoms. Most metals' empty p shells aren't projected on, so their neighbours' counts and shares take in part of that weight.", "The d shell of Yb is wide enough to take in part of the neighbours' states, so its weight in the filled states and at the Fermi level can be too high.", "These states are calculated without spin–orbit coupling, which would split Yb 4f.", "The remaining notes are on the crystal's structure and ground state.", "r²SCAN binds trivalent Yb too weakly, by about 0.6 eV for each Yb atom beyond its usual error, and divalent YbCl₂ by 0.4, in our tests against measurement. It also puts Yb's filled 4f levels too high, which narrows the gap of a compound of divalent Yb or closes it. r²SCAN puts the magnetic metals Cr, Fe and Co too low in energy beside many of their compounds, so one that has been made can seem unstable, most of all where that element is among its competing phases.", "A non-collinear magnetic order, of which none was calculated, may be lower.", "r²SCAN can give a metal moments that are too large, or that the real one lacks, and can choose the wrong order."], "caution": "The crystal's structure or ground state is in some doubt; see the notes after the results.", "structure": {"cell": {"a": 7.344, "b": 9.135, "c": 6.188}, "sites": [["Yb", "4c", 0.0376, 0.25, 0.1353], ["Yb", "8d", 0.1737, 0.0638, 0.6575], ["Co", "4c", 0.3789, 0.25, 0.9475]], "relaxed_in": "r²SCAN", "starting_structure": "a calculated one from the Materials Project"}, "values": {"filled_shells": {"Yb 5d": {"electrons_per_atom": 1.7, "centre_eV": -1.55, "lower_mark_eV": -3.3, "upper_mark_eV": -0.3}, "Yb 4f": {"electrons_per_atom": 13.7, "centre_eV": -0.42, "lower_mark_eV": -0.6, "upper_mark_eV": -0.2}, "Co 3d": {"electrons_per_atom": 7.9, "centre_eV": -1.7, "lower_mark_eV": -2.5, "upper_mark_eV": -0.6}}, "states_at_the_fermi_level_per_eV_per_atom": 1.52, "mean_states_per_eV_per_atom_in_ranges_from_the_fermi_level": {"−1.5 to 0 eV": 7.9, "−0.3 to 0 eV": 8.3, "0 to 0.3 eV": 0.99, "0 to 1.5 eV": 1.11}, "shares_at_the_fermi_level_percent": {"Yb 4f": 59, "Yb 5d": 22, "Co 3d": 15, "the rest": 4}, "states_at_the_fermi_level_per_eV_per_atom_of_its_element": {"Yb 5d": 0.44, "Yb 4f": 1.2, "Co 3d": 0.89}}, "ground_state": {"method": "r²SCAN", "program": "our DFT code", "energy_above_hull_meV_per_atom": 84, "magnetic_order": "antiferromagnetic"}, "notes_on_the_results": {"notes": ["Within 1.5 eV of the Fermi level the density of states, per eV and atom and averaged over about 0.1 eV, is highest (26.33) at −0.45 eV. It stays above half of that from −0.62 to −0.23 eV. Within 1.5 eV of the Fermi level it is lowest (0.91) at +0.50 eV.", "The remaining notes are on the crystal's structure and ground state.", "In its magnetic order, a distortion strains the crystal by up to 0.3% and shifts atoms by up to 0.03 Å, which is averaged out in the structure that is given.", "Spin–orbit coupling takes the ground state's density of states at the Fermi level from 1.52 to 3.80 per eV per atom. So large a change may come from a sharp peak, and is then unreliable."]}, "run_times": {"this_property": ["Our DFT code, r²SCAN single point with density of states, with its SCF unconverged (32 atoms, 80 k-points, 441-point k-mesh for the density of states, spin-polarised): 39 min on 16 vCPUs (Intel Xeon).", "Our DFT code, r²SCAN single point with density of states (32 atoms, 80 k-points, 441-point k-mesh for the density of states, spin-polarised): 69 min on 32 vCPUs (Intel Xeon).", "Together these used 47 vCPU-hours."]}}